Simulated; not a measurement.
{"formula": "BaAuInSn2", "space_group": "I4mm", "property": "Mössbauer parameters", "of": {"nucleus": "119Sn"}, "method": {"name": "r²SCAN", "program": "dft", "known_error": "In our tests its isomer shifts missed 27 measured ones by 0.12 mm/s on average, and its splittings were typically a quarter off, and too large for tin(II)."}, "notes": ["The parameters are for atoms at rest. Velocities are for the γ ray of 23.87 keV. The splitting has the sign of eQVzz, for the excited level's tabulated quadrupole moment Q of −132 mb (Stone, IAEA, INDC(NDS)-0833, 2021).", "The isomer shift is against CaSnO₃ or SnO₂, from the density at the nucleus by a straight line that is fitted to the measured shifts of 27 sites. How well it ranks similar crystals hasn't been tested.", "Spin–orbit coupling is left out, which can move the gradients at and beside Au, In and Sn. In our tests it moved some heavy elements' by next to nothing, and Bi's in Bi₂Se₃ by over half."], "caution": "The crystal's structure or ground state is in some doubt; see the notes after the results.", "structure": {"cell": {"a": 4.958, "c": 11.533}, "sites": [["Ba", "2a", 0, 0, 0], ["Au", "2a", 0, 0, 0.3697], ["In", "2a", 0, 0, 0.6045], ["Sn", "4b", 0, 0.5, 0.2542]], "relaxed_in": "r²SCAN", "starting_structure": "a calculated one from the Open Quantum Materials Database"}, "values": {"sites": {"Sn": {"isomer_shift_mm_per_s": 2.31, "quadrupole_splitting_mm_per_s": 1.16, "Vzz_1e21_V_per_m2": -13.8, "asymmetry": 0.32, "Vzz_axis": "along c"}}}, "ground_state": {"method": "r²SCAN", "program": "dft", "energy_above_hull_meV_per_atom": 9, "magnetic_order": "none"}, "notes_on_the_results": {"notes": ["By Löwdin's projections, Sn's valence shell holds 1.50 s and 2.65 p electrons, of which the p orbital along the axis of Vzz holds 1.00 electrons, and the two across it 0.83 each on average. These counts move charge from anions to cations, so they compare only between sites with like neighbours, and to about 0.03 electron. In our tests an imbalance of under 0.2 electron followed the gradient poorly. In a few test crystals an s electron was worth about +3.6 mm/s of shift, and a p electron −0.4.", "The remaining notes are on the crystal's structure and ground state.", "Another structure of this formula, one from Alexandria in space group Imm2, lies 6 meV per atom below the crystal."]}, "run_times": {"this_property": ["r²SCAN single point with electric field gradients (5 atoms, 3,087 k-points): 15 s on 16 vCPUs (AMD EPYC).", "r²SCAN single point with electric field gradients (5 atoms, 1,600 k-points): 27 s on 4 vCPUs (AMD EPYC).", "r²SCAN single point (5 atoms, 600 k-points): 19 s on 4 vCPUs (AMD EPYC).", "Together these used 7.1 vCPU-minutes."]}}